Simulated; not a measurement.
{"material": "amorphous SiO₂/largely crystalline HfO₂ with an oxide layer of 50% Y and 50% Zr", "family": "dipole layers between amorphous silica and largely crystalline hafnia", "design": {"dopant": "Y", "codopant": "Zr", "share": 50}, "added_cations_1e14_per_cm2": {"Y": 3.63, "Zr": 3.63}, "method": "Learned potentials made this structure. NEP89 quenched the two films, and PET-MAD relaxed them, and then, with every mass set to 25 u, melted the middle of the stack at 5000 K, held it at 3200 K for 4.5 ps, cooled it to 1400 K in 9 ps and then to 100 K, and relaxed it. r²SCAN at 500 eV (PAW, Γ point, dipole correction) then relaxed it for up to 12 steps, towards 0.12 eV/Å. Atoms tagged 0 stayed where the potentials put them, and those tagged 2 moved as one body. The undoped stacks' and crystalline oxides' values were calculated beforehand in the DFT code, with the same PAW files. A threshold shift is the vacuum step of a blank, which is the same stack with a layer of HfO₂, less this stack's.", "check_against_measurements": "This method missed its check: for six elements, differences between mean shifts were 0.32 V off, where 0.25 was allowed and predicting no change gives 0.44. That supports a large change's direction, and not its size. The other quantities are unchecked. Measured with Y alone, in other stacks: −0.14 V for 0.1 nm of its oxide, and −0.22 V for 0.7 nm (Zheng et al., IEEE Transactions on Electron Devices, 2022). No measured shift was compared for Zr.", "limits": "There is no silicon channel, gate metal or fixed charge, and the layer was put at the interface by hand. The potentials have no explicit long-range electrostatics. PET-MAD's energies favour large dipoles more than r²SCAN's do, so it probably exaggerates differences between layers. The slab's free faces can set its gap. The melt's height is fixed by an assumed volume for each oxide, which the added thickness mostly repeats.", "note": "This is one small glass. Its step scatters from glass to glass by 0.6 to 1.2 V, depending on the layer, so only the mean of many is a prediction. A state's shares are as the DFT code divides it among the atoms, and another division would give other shares.", "zero_of_the_shifts": "The blank only adds HfO₂ to HfO₂, which should shift nothing, yet its vacuum step lies 0.26 ± 0.05 V from that of the stack with no layer, for an unknown cause. So the zero of these shifts is unsure by about that much, and those from the blank were mostly more negative than the measured ones.", "threshold_shift_of_all_cells_V": {"mean": -0.286, "standard_error": 0.068, "cells": 128, "mean_from_the_stack_with_no_layer": -0.021}, "r2SCAN": {"vacuum_step_hafnia_less_silica_eV": -2.147, "slab_gap_eV": 3.56, "highest_filled_state_shares": {"Si": 0.04, "O": 0.95, "Hf": 0.0, "Zr": 0.0, "Y": 0.01}, "lowest_empty_state_shares": {"Si": 0.0, "O": 0.4, "Hf": 0.6, "Zr": 0.0, "Y": 0.0}, "threshold_shift_V": 0.055, "largest_force_left_eV_per_angstrom": 0.05, "dopants": {"Y": {"effective_coordination_number": 5.45, "oxygen_bond_angstrom": 2.269, "share_of_its_oxygens_on_Si": 0.44, "share_of_its_oxygens_on_Hf": 0.28}, "Zr": {"effective_coordination_number": 5.11, "oxygen_bond_angstrom": 2.077, "share_of_its_oxygens_on_Si": 0.55, "share_of_its_oxygens_on_Hf": 0.25}}, "Si_O_Si_bridges": 40, "oxygens_on_one_Si": 16, "O_O_bonds": 0}, "structure_from_the_learned_potentials": {"cell_angstrom": [10.5, 10.5, 29.0], "elements": "Si O Si Si Si O O O O Si O O Si O O O O O Si O O Si O O Si Si O Si O Si O O O O Si O O Si O Si O O O Si Si O Si Si Si O Si O O O Si O O O O O O O O Si O O O O O Si O O O Hf Hf Hf Hf Hf Hf O Hf O Hf O O O O O Hf Hf O O O O Hf O O O Hf O O O O O Hf O O O O Hf Hf Hf Hf O O O O O O O O Hf O Hf O O O Hf O O O O Hf O O O O Hf O Hf O O Hf O O Zr O O Y O Zr O Y O O Zr O Y O O O O Y Zr O O", "tags": "1111011000111011111000110010011000100100011110010011110001100100001101111212212111112121222112222111121212112122121122111121122111221122222212221111111111111111111111", "positions_angstrom": [[9.822, 8.623, 11.528], [8.627, 9.77, 11.718], [6.292, 7.653, 11.698], [2.185, 7.05, 9.317], [8.864, 7.868, 6.246], [10.084, 1.713, 11.941], [1.21, 5.762, 9.492], [5.533, 2.681, 6.584], [7.373, 4.471, 5.944], [2.384, 2.802, 8.8], [3.109, 10.023, 12.27], [9.492, 4.286, 10.18], [5.494, 4.73, 11.633], [10.433, 10.126, 8.475], [3.895, 9.608, 9.805], [8.744, 1.118, 9.719], [9.444, 7.772, 10.166], [3.287, 1.71, 9.598], [8.074, 7.453, 9.338], [9.747, 3.645, 5.295], [7.304, 3.575, 8.388], [9.928, 2.061, 5.675], [6.522, 5.997, 11.894], [0.586, 9.556, 11.445], [4.35, 5.27, 8.704], [6.373, 3.944, 7.094], [2.37, 7.767, 10.754], [0.784, 9.171, 7.463], [3.167, 4.187, 8.585], [0.605, 4.556, 10.389], [1.309, 2.559, 16.662], [6.188, 0.344, 5.565], [8.029, 0.079, 7.41], [1.421, 7.861, 8.148], [1.622, 3.291, 15.216], [2.064, 2.247, 7.336], [4.922, 0.519, 7.918], [6.114, 1.849, 11.706], [10.311, 8.581, 6.326], [8.949, 4.845, 6.077], [3.718, 6.763, 8.783], [4.716, 4.52, 13.011], [9.916, 3.611, 18.802], [8.504, 4.568, 8.935], [4.433, 0.569, 9.45], [1.906, 10.106, 6.779], [2.13, 1.106, 6.203], [8.897, 0.848, 11.318], [5.07, 1.144, 6.418], [5.334, 5.141, 7.435], [3.474, 8.895, 11.224], [4.746, 8.012, 11.757], [5.654, 0.971, 10.447], [7.696, 5.89, 9.342], [7.746, 10.481, 5.805], [3.649, 1.097, 5.619], [9.071, 6.394, 5.572], [4.848, 5.068, 10.216], [6.357, 3.4, 11.314], [9.815, 1.931, 7.304], [0.899, 1.515, 5.204], [5.196, 1.682, 13.014], [9.45, 4.824, 7.634], [9.256, 0.728, 8.243], [8.181, 7.773, 7.732], [7.981, 8.925, 5.365], [9.382, 4.912, 13.69], [7.631, 1.48, 12.174], [8.751, 1.072, 5.088], [2.335, 8.73, 15.192], [6.878, 8.104, 10.237], [1.189, 3.14, 9.819], [1.845, 6.354, 20.233], [7.015, 9.151, 23.483], [5.383, 10.235, 16.297], [8.765, 6.567, 22.384], [5.263, 1.315, 22.382], [3.52, 4.901, 19.756], [5.263, 6.564, 22.385], [6.926, 0.98, 18.187], [5.216, 7.609, 18.67], [3.162, 3.087, 14.861], [6.925, 5.074, 19.731], [3.602, 6.304, 18.258], [1.762, 10.446, 23.853], [6.868, 6.427, 18.237], [0.018, 5.158, 21.905], [1.747, 3.862, 19.882], [0.014, 9.154, 23.484], [1.763, 6.565, 22.389], [0.011, 10.408, 21.9], [8.766, 9.11, 19.404], [1.62, 8.226, 16.574], [3.512, 10.403, 21.898], [0.014, 3.901, 23.486], [7.015, 2.428, 22.094], [1.762, 2.752, 23.909], [5.263, 6.31, 20.277], [0.078, 5.215, 19.755], [5.257, 3.811, 19.992], [1.53, 9.082, 19.638], [8.765, 8.002, 23.911], [0.989, 4.961, 11.905], [5.263, 10.444, 23.854], [7.0, 10.192, 19.716], [0.015, 7.684, 22.094], [3.507, 1.019, 18.305], [5.238, 1.787, 16.314], [8.762, 10.444, 23.858], [3.489, 10.184, 19.788], [8.765, 1.316, 22.384], [3.514, 9.151, 23.482], [10.398, 10.27, 19.816], [1.764, 8.005, 23.912], [5.255, 1.075, 20.181], [6.966, 3.776, 14.528], [7.016, 10.401, 21.898], [3.513, 7.677, 22.096], [6.739, 10.097, 14.981], [3.64, 8.842, 18.28], [0.062, 6.628, 18.278], [5.269, 2.357, 18.486], [0.014, 2.436, 22.091], [1.888, 2.345, 18.554], [8.195, 7.319, 15.44], [7.015, 7.678, 22.095], [8.761, 5.194, 23.856], [1.94, 7.548, 18.36], [8.717, 1.115, 20.18], [1.746, 1.055, 20.243], [5.264, 2.752, 23.908], [3.51, 5.151, 21.902], [8.676, 2.216, 18.138], [7.136, 3.537, 18.387], [7.012, 5.152, 21.9], [3.513, 2.428, 22.095], [5.262, 5.193, 23.858], [3.513, 3.9, 23.486], [8.766, 2.752, 23.911], [1.761, 1.317, 22.38], [3.564, 3.514, 18.188], [5.264, 8.003, 23.909], [7.014, 3.9, 23.484], [1.764, 5.195, 23.865], [9.018, 2.092, 16.189], [0.649, 6.033, 13.538], [5.345, 9.023, 20.13], [8.729, 5.941, 20.261], [8.655, 7.72, 17.536], [7.059, 8.039, 13.064], [5.086, 2.992, 14.462], [0.044, 0.9, 18.156], [1.303, 0.524, 12.804], [1.566, 10.175, 14.894], [9.508, 0.298, 14.145], [10.484, 0.6, 15.921], [9.349, 9.493, 16.348], [8.963, 2.685, 13.876], [9.781, 7.672, 12.885], [1.228, 4.844, 15.056], [1.943, 7.58, 14.108], [3.903, 9.177, 15.487], [7.535, 5.86, 13.984], [8.339, 9.121, 14.379], [0.675, 2.3, 14.311], [6.384, 9.024, 17.711]]}, "structure_after_r2SCAN": {"cell_angstrom": [10.5, 10.5, 29.0], "elements": "Si O Si Si Si O O O O Si O O Si O O O O O Si O O Si O O Si Si O Si O Si O O O O Si O O Si O Si O O O Si Si O Si Si Si O Si O O O Si O O O O O O O O Si O O O O O Si O O O Hf Hf Hf Hf Hf Hf O Hf O Hf O O O O O Hf Hf O O O O Hf O O O Hf O O O O O Hf O O O O Hf Hf Hf Hf O O O O O O O O Hf O Hf O O O Hf O O O O Hf O O O O Hf O Hf O O Hf O O Zr O O Y O Zr O Y O O Zr O Y O O O O Y Zr O O", "tags": "1111011000111011111000110010011000100100011110010011110001100100001101111212212111112121222112222111121212112122121122111121122111221122222212221111111111111111111111", "positions_angstrom": [[9.897, 8.673, 11.432], [8.666, 9.77, 11.677], [6.313, 7.653, 11.628], [2.18, 7.036, 9.302], [8.864, 7.868, 6.246], [10.065, 1.758, 11.866], [1.2, 5.751, 9.471], [5.533, 2.681, 6.584], [7.373, 4.471, 5.944], [2.384, 2.802, 8.8], [3.131, 9.953, 12.286], [9.487, 4.288, 10.18], [5.559, 4.741, 11.584], [10.433, 10.126, 8.475], [3.882, 9.6, 9.803], [8.707, 1.13, 9.696], [9.475, 7.77, 10.128], [3.272, 1.698, 9.612], [8.094, 7.452, 9.317], [9.747, 3.645, 5.295], [7.304, 3.575, 8.388], [9.928, 2.061, 5.675], [6.596, 6.004, 11.796], [0.616, 9.657, 11.275], [4.35, 5.27, 8.704], [6.373, 3.944, 7.094], [2.354, 7.736, 10.752], [0.784, 9.171, 7.463], [3.167, 4.187, 8.585], [0.601, 4.544, 10.366], [1.291, 2.528, 16.488], [6.188, 0.344, 5.565], [8.029, 0.079, 7.41], [1.421, 7.861, 8.148], [1.634, 3.336, 15.091], [2.064, 2.247, 7.336], [4.922, 0.519, 7.918], [6.125, 1.845, 11.664], [10.311, 8.581, 6.326], [8.949, 4.845, 6.077], [3.718, 6.763, 8.783], [4.812, 4.594, 12.987], [9.825, 3.575, 18.597], [8.504, 4.566, 8.928], [4.422, 0.559, 9.44], [1.906, 10.106, 6.779], [2.13, 1.106, 6.203], [8.892, 0.856, 11.282], [5.07, 1.144, 6.418], [5.334, 5.141, 7.435], [3.478, 8.85, 11.208], [4.756, 7.951, 11.693], [5.66, 0.965, 10.413], [7.706, 5.894, 9.34], [7.746, 10.481, 5.805], [3.649, 1.097, 5.619], [9.071, 6.394, 5.572], [4.857, 5.045, 10.201], [6.405, 3.395, 11.283], [9.815, 1.931, 7.304], [0.899, 1.515, 5.204], [5.151, 1.708, 12.936], [9.45, 4.824, 7.634], [9.256, 0.728, 8.243], [8.181, 7.773, 7.732], [7.981, 8.925, 5.365], [9.383, 4.974, 13.59], [7.619, 1.441, 12.163], [8.751, 1.072, 5.088], [2.427, 8.76, 14.996], [6.9, 8.14, 10.187], [1.177, 3.127, 9.804], [1.796, 6.305, 20.003], [6.955, 9.082, 23.254], [5.504, 10.245, 16.122], [8.705, 6.498, 22.155], [5.202, 1.246, 22.153], [3.461, 4.856, 19.525], [5.202, 6.495, 22.156], [6.853, 0.88, 17.927], [5.174, 7.541, 18.434], [3.186, 3.184, 14.777], [6.873, 5.013, 19.501], [3.555, 6.233, 18.008], [1.701, 10.377, 23.624], [6.811, 6.333, 17.995], [-0.042, 5.089, 21.676], [1.676, 3.822, 19.658], [-0.046, 9.084, 23.255], [1.702, 6.496, 22.16], [-0.05, 10.338, 21.671], [8.721, 9.054, 19.216], [1.65, 8.242, 16.349], [3.451, 10.334, 21.669], [-0.046, 3.832, 23.257], [6.954, 2.359, 21.865], [1.701, 2.683, 23.68], [5.208, 6.255, 20.044], [0.015, 5.177, 19.521], [5.199, 3.768, 19.787], [1.458, 9.024, 19.384], [8.704, 7.933, 23.682], [1.027, 4.924, 11.881], [5.202, 10.374, 23.625], [6.949, 10.116, 19.494], [-0.046, 7.615, 21.865], [3.45, 0.957, 18.11], [5.229, 1.782, 16.155], [8.701, 10.375, 23.629], [3.432, 10.113, 19.568], [8.704, 1.247, 22.154], [3.454, 9.082, 23.253], [10.349, 10.206, 19.601], [1.703, 7.936, 23.683], [5.216, 1.008, 19.967], [7.013, 3.738, 14.46], [6.955, 10.332, 21.669], [3.452, 7.608, 21.867], [6.857, 10.14, 14.824], [3.594, 8.762, 18.108], [0.026, 6.571, 18.036], [5.216, 2.309, 18.296], [-0.047, 2.366, 21.862], [1.84, 2.284, 18.372], [8.254, 7.309, 15.276], [6.954, 7.609, 21.866], [8.7, 5.124, 23.626], [1.899, 7.488, 18.106], [8.648, 1.059, 19.948], [1.693, 0.986, 20.042], [5.203, 2.682, 23.679], [3.449, 5.082, 21.673], [8.633, 2.147, 17.935], [7.078, 3.443, 18.205], [6.951, 5.083, 21.671], [3.452, 2.359, 21.866], [5.201, 5.124, 23.629], [3.452, 3.831, 23.256], [8.705, 2.683, 23.682], [1.7, 1.248, 22.151], [3.514, 3.452, 17.997], [5.204, 7.934, 23.68], [6.953, 3.83, 23.254], [1.703, 5.126, 23.636], [9.038, 2.044, 16.012], [0.673, 6.067, 13.457], [5.312, 8.948, 19.91], [8.669, 5.914, 20.03], [8.62, 7.679, 17.353], [7.08, 8.046, 12.986], [5.108, 3.021, 14.384], [0.024, 0.879, 17.98], [1.369, 0.608, 12.65], [1.666, 10.214, 14.733], [9.62, 0.282, 13.995], [10.543, 0.569, 15.759], [9.407, 9.463, 16.199], [9.009, 2.723, 13.765], [9.887, 7.764, 12.813], [1.207, 4.889, 15.013], [2.053, 7.583, 13.934], [3.997, 9.164, 15.35], [7.505, 5.834, 13.911], [8.439, 9.108, 14.208], [0.732, 2.367, 14.132], [6.399, 8.934, 17.513]]}, "run_times": ["melt and quench of 2 cells with the learned potential PET-MAD, 64 runs (166 atoms): 2,063 to 6,118 s each on 4 vCPUs (AMD EPYC, Intel Xeon).", "r²SCAN relaxation, 128 runs (166 atoms): 125 to 1,102 s each on 16 vCPUs (AMD EPYC, Intel Xeon).", "HSE06 single point, 4 runs (166 atoms): 423 to 1,475 s each on 16 vCPUs (AMD EPYC, Intel Xeon)."]}